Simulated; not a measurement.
{"formula": "Sc2Ni4Ga3", "space_group": "Cmce", "property": "optical response and colour of a metal", "method": {"name": "r²SCAN", "program": "dft", "known_error": "In our tests on 21 metals, its reflectance near 633 nm missed the measured one by 4 percentage points in the median, but by 19 to 28 in copper, TiN and AuAl₂, and in an earlier test by 38 in VN."}, "notes": ["The spectrum is that of independent particles, without local fields or spin–orbit coupling. The free electrons' damping isn't calculated, but taken as 0.1 eV. The transitions between bands are smeared by 0.1 eV, and their lifetimes, which would smooth peaks and dips, are left out.", "A reflectance is a flat surface's at normal incidence, and the colour is that of its mirror reflection in daylight. They and ε are means over polarisations. The film is free-standing and has that mean ε, and the sunlight is AM1.5G. The sphere is far smaller than the wavelength, and a value for a range is a mean over photon energy. The dip is the lowest clear local minimum from 390 to 750 nm, and its place is only rough.", "The lowest plasmon is taken as the first energy at which ε₁ rises through zero with an ε₂ under 2, or under 5 if that zero is sharp. The strongest peak of energy loss can lie far higher. Over 8 eV ε₁ often grazes zero, so the plasmon can be many eV wide, and another zero could have counted. Its energy hasn't been tested against measurement."], "structure": {"cell": {"a": 5.138, "b": 14.412, "c": 6.891}, "sites": [["Sc", "8f", 0, 0.1025, 0.4106], ["Ni", "8e", 0.25, 0.4299, 0.25], ["Ni", "8f", 0, 0.1709, 0.013], ["Ga", "4a", 0, 0, 0], ["Ga", "8e", 0.25, 0.2623, 0.25]], "relaxed_in": "r²SCAN", "starting_structure": "a calculated one from the Alexandria database"}, "values": {"unscreened_plasma_energy_of_free_electrons_eV": 3.54, "least_unscreened_plasma_energy_over_polarisations_eV": 3.17, "polarisation_of_plasmon_and_onset": "along b", "lowest_plasmon_eV": 14.79, "interband_onset_eV": null, "reflectance_percent": {"450 nm": 48, "550 nm": 53, "633 nm": 58, "650 nm": 59}, "permittivity_at_633_nm": {"ε1": -5.0, "ε2": 18}, "dip_in_reflectance": {"wavelength_nm": 400, "reflectance_percent": 43}, "interband_ε2": {"0.5 eV": 83, "0.75 eV": 57, "1 eV": 37, "1.25 eV": 28, "1.5 eV": 22, "2 eV": 17, "3 eV": 11, "5 eV": 7.1}, "plasmonic_quality_−ε1/ε2_at_633_nm": 0.28, "colour_CIELAB": {"L*": 78, "a*": 2, "b*": 6, "C*": 6}, "sunlight_absorbed_by_an_opaque_piece_percent": 39, "daylight_through_a_10_nm_film_percent": 29, "width_of_hyperbolic_range_eV": 0.0, "absorption_of_a_small_sphere_in_water_um2_per_um3": {"400 to 700 nm": 19, "700 to 1350 nm": 5.3}, "mean_interband_ε2_from_800_to_2500_nm": 42}, "ground_state": {"method": "r²SCAN", "program": "dft", "energy_above_hull_meV_per_atom": 40, "magnetic_order": "none"}, "notes_on_the_results": {"notes": ["The free electrons' plasma energy is 3.54 eV (3.2 along a, 4.1 along b and 3.2 along c). The plasmon is given for light polarised along b, where the crystal conducts best. That polarisation's ε₁ first rises through zero at 2.92 eV, but with an ε₂ of 10 that is too damped to count as a plasmon. The lowest zero that is sharp, or has little loss, is the plasmon at 14.79 eV.", "For light polarised along b, the ε₂ of the transitions between bands is already over 1 at 0.3 eV, the lowest energy that is looked at, so no onset is given. A clear window, in which it stays under 1 just above the plasmon, is looked for only where the plasmon lies under 5 eV.", "At 633 nm, depending on the polarisation, it reflects 56% along a, 61% along b and 58% along c, a contrast of 5 points.", "The absorption of a small sphere of it in water has no strong, clear peak between 0.5 and 5 eV, but rises to 72 μm² per μm³ by 5 eV. The sphere's plasmon needs ε₁ near −3.5 and a small ε₂.", "From 2.90 eV to 3.08 eV, ε₁ is negative for one polarisation and positive for another, and that is the widest of several such stretches. But to count as hyperbolic it has to be larger in size than ε₂ in both, and no such range is 0.05 eV wide. Within that stretch it comes nearest at 3.00 eV, where ε is 1.0 + 12i along a, 0.56 + 10i along b and −0.84 + 10i along c."]}, "run_times": {"this_property": ["r²SCAN single point with independent-particle optics (18 atoms, 240 k-points, 120-point k-mesh for the optics, 274 bands, k·p interpolation between the k-points): 88 s on 16 vCPUs (Intel Xeon)."]}}